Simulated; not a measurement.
{"material": "Ru(0001) on Si₃N₄(10−10) (α-silicon nitride structure)", "family": "metal films on covalent crystals", "design": {"metal": "Ru(0001)", "substrate": "alpha-Si3N4(10-10)"}, "interface": "Ru(0001) on Si₃N₄(10−10) (α-silicon nitride structure)", "metal_structure": "hcp", "model": "A clean film on a clean face, at 0 K. It is strained to a common cell with at least six of its atoms to a layer, and never to a smaller one or a multiple of that, even where the two lattices match, so it usually meets the face at many different sites. The work of adhesion is the work to part them, or twice the metal's surface energy if that is less. The contact angle follows from it by the Young–Dupré equation.", "method": "r²SCAN+rVV10 with PAW, in the DFT code. The learned potential PET-MAD searched for the face's reconstruction and the film's placing, and DFT relaxed the lowest that it found, with the ceramic's lower half held and the film's outer layers rigid. There is no dipole correction. The search had left different reconstructions on the slab's top and its underside, and the film was laid on each. The first is the top's, and the second is the underside's, copied to the top. The work is counted from the more stable interface, which is the first, to the lower of the two bare slabs and of the two free films. The structures, the distances and the work before the sides relax are that interface's. The ceramic's surface energy is that of a slab with the lower of those two reconstructions on both sides, by r²SCAN+rVV10, with its own PAW datasets and a smooth cutoff centred on 510 eV. Each material's crystal, the ceramic's surface energy and the metal's were calculated once beforehand, and aren't among this design's timed runs. The crystals are from the DFT code, and a surface energy whose method isn't given above is from the DFT code.", "check_against_measurements": {"summary": "This method failed its check. The work of adhesion was compared with published wetting, mostly read at second hand. Nearly all is of liquid drops, whose works were divided by 0.78, the median ratio of the liquids' measured tensions to the calculated surface energies. On 27 pairs, changes were 0.65 J/m² off, where 0.45 was allowed and predicting none gives 0.61, and the values were 0.7 J/m² too high on average, perhaps because the measured faces were oxidised. Changes of metal on one crystal were 0.44 off, against 0.70, and changes of crystal 0.92, against 0.36. The angle was not scored, and the height and the barrier are unchecked. Only six of the listed crystals were compared, and no film of Sb, Bi or a compound.", "properties": {}}, "caution": "Some of these results are doubtful; see the notes after them.", "work_of_adhesion_J_per_m2": 2.32, "work_to_part_J_per_m2": 2.32, "work_to_part_before_sides_relax_J_per_m2": 4.1, "work_to_part_by_PET_MAD_J_per_m2": null, "given_back_as_sides_relax_J_per_m2": null, "contact_angle_degrees": 107, "metal_surface_energy_J_per_m2": 3.24, "ceramic_surface_energy_mean_of_both_faces_J_per_m2": 2.9, "first_layer_above_highest_ceramic_atom_angstrom": 1.89, "first_layer_to_nearest_ceramic_atom": {"Ru–Si": {"least_angstrom": 2.28, "mean_angstrom": 2.77, "film_atoms": 14, "film_atoms_near_the_least": 5, "near_means_within_angstrom": 0.35}, "Ru–N": {"least_angstrom": 1.96, "mean_angstrom": 2.75, "film_atoms": 14, "film_atoms_near_the_least": 4, "near_means_within_angstrom": 0.35}}, "in_the_top_angstrom_of_a_cell_of_the_bare_face": "5 N and 3 Si, for the reconstruction under the film", "area_angstrom2": 86.9, "film_principal_strains": [0.0375, -0.0489], "angle_as_laid_between_film_shortest_in_plane_bond_and_face_shortest_repeat_degrees": 24.7, "k_mesh": [3, 3, 1], "electron_barrier_with_HSE06_edges_eV": 4.19, "ceramic_HSE06_gap_on_its_mesh_eV": 6.14, "barrier_range_over_the_middle_atoms_eV": 0.56, "barrier_definition": "The bulk's HSE06 conduction edge, lined up on the electrostatic potential at the slab's middle atoms, less the slab's r²SCAN+rVV10 Fermi level. The range is the span of those atoms' line-ups. That span is between single sites of a thin, relaxed slab, and isn't the mean's error. In 173 test designs the innermost atoms alone moved the mean by at most about 0.25 eV.", "crystals": ["Si₃N₄ is indexed in P31c, with a = 7.742 Å, c = 5.614 Å, as DFT relaxed it. It started from the Materials Project's entry mp-2245, which PET-MAD relaxed first."], "structure_relaxed_by_PET_MAD": {"cell_angstrom": [[-7.742, 5.614, 0.0], [-7.742, -5.614, 0.0], [0.0, 0.0, 31.492]], "elements": ["Si", "Si", "Si", "Si", "N", "N", "N", "N", "N", "N", "N", "N", "N", "N", "Si", "Si", "Si", "Si", "Si", "Si", "Si", "Si", "N", "N", "N", "N", "N", "N", "N", "N", "N", "N", "N", "N", "Si", "Si", "Si", "Si", "Si", "Si", "Si", "Si", "N", "N", "N", "N", "N", "N", "N", "N", "N", "N", "Si", "Si", "Si", "Si", "Si", "Si", "Si", "Si", "N", "N", "N", "N", "N", "N", "N", "N", "N", "N", "Si", "Si", "Si", "Si", "Si", "Si", "Si", "Si", "N", "N", "N", "N", "N", "N", "N", "N", "N", "N", "N", "N", "Si", "Si", "Si", "Si", "Si", "Si", "Si", "Si", "N", "N", "N", "N", "N", "N", "N", "N", "N", "N", "Si", "Si", "Si", "Si", "Ru", "Ru", "Ru", "Ru", "Ru", "Ru", "Ru", "Ru", "Ru", "Ru", "Ru", "Ru", "Ru", "Ru", "Ru", "Ru", "Ru", "Ru", "Ru", "Ru", "Ru", "Ru", "Ru", "Ru", "Ru", "Ru", "Ru", "Ru", "Ru", "Ru", "Ru", "Ru", "Ru", "Ru", "Ru", "Ru", "Ru", "Ru", "Ru", "Ru", "Ru", "Ru", "Ru", "Ru", "Ru", "Ru", "Ru", "Ru", "Ru", "Ru", "Ru", "Ru", "Ru", "Ru", "Ru", "Ru"], "positions_angstrom": [[-10.139, -2.974, 6.534], [-10.139, 2.64, 6.534], [-12.058, -1.124, 6.71], [-4.316, -1.124, 6.71], [-6.486, 2.674, 5.5], [-6.486, -2.94, 5.5], [-13.108, 0.078, 5.989], [-5.366, 0.078, 5.989], [-11.666, -2.646, 5.928], [-3.924, -2.646, 5.928], [-9.051, -4.205, 6.053], [-9.051, 1.409, 6.053], [-9.053, -1.675, 6.152], [-9.053, 3.94, 6.152], [-7.848, -2.92, 6.346], [-7.848, 2.694, 6.346], [-9.157, -0.114, 6.854], [-1.415, -0.114, 6.854], [-13.955, 0.022, 7.577], [-6.213, 0.022, 7.577], [-12.969, 1.82, 6.013], [-5.227, 1.82, 6.013], [-10.782, -0.17, 7.486], [-3.04, -0.17, 7.486], [-13.096, -1.355, 8.086], [-5.354, -1.355, 8.086], [-7.843, -0.031, 8.052], [-0.1, -0.031, 8.052], [-7.652, -2.879, 8.14], [-7.652, 2.735, 8.14], [-5.274, 1.491, 8.033], [-13.016, 1.491, 8.033], [-10.386, -3.182, 8.268], [-10.386, 2.432, 8.268], [-3.626, 1.061, 8.594], [-11.368, 1.061, 8.594], [-6.079, 2.876, 8.725], [-6.079, -2.738, 8.725], [-8.972, -2.937, 9.21], [-8.972, 2.677, 9.21], [-8.079, -0.091, 9.775], [-0.337, -0.091, 9.775], [-8.936, -4.313, 10.279], [-8.936, 1.302, 10.279], [-8.95, -1.525, 10.213], [-8.95, 4.09, 10.213], [-3.872, 0.802, 10.279], [-11.614, 0.802, 10.279], [-6.017, 2.644, 10.432], [-6.017, -2.97, 10.432], [-14.308, -0.189, 10.652], [-6.566, -0.189, 10.652], [-5.442, 1.1, 10.974], [-13.184, 1.1, 10.974], [-2.522, 1.1, 11.358], [-10.264, 1.1, 11.358], [-6.393, 3.907, 11.523], [-6.393, -1.707, 11.523], [-9.338, -1.735, 11.892], [-9.328, 3.885, 11.896], [-10.48, -3.0, 12.208], [-10.476, 2.62, 12.19], [-9.963, -0.211, 12.456], [-2.223, -0.202, 12.444], [-7.762, -2.036, 12.544], [-7.749, 3.571, 12.542], [-5.067, 1.314, 12.661], [-12.802, 1.306, 12.657], [-12.855, -1.498, 12.697], [-5.113, -1.492, 12.674], [-4.198, 2.738, 13.168], [-4.202, -2.873, 13.122], [-12.9, -0.074, 13.678], [-5.182, -0.074, 13.658], [-9.992, -0.078, 14.18], [-2.267, -0.042, 14.159], [-7.537, 3.923, 14.221], [-7.579, -1.703, 14.23], [-14.471, -0.159, 14.38], [-6.754, -0.156, 14.354], [-9.205, -1.494, 14.816], [-9.19, 4.155, 14.714], [-11.58, -0.056, 14.812], [-3.868, -0.031, 14.794], [-3.94, 2.767, 14.91], [-11.678, 2.781, 14.844], [-9.204, -4.245, 14.692], [-9.191, 1.372, 14.647], [-6.752, 2.664, 15.146], [-6.788, -2.976, 15.095], [-7.566, 1.129, 15.158], [-7.578, -4.511, 15.184], [-10.031, -2.903, 15.49], [-10.012, 2.767, 15.318], [-5.263, 2.777, 16.08], [-5.3, -2.846, 15.978], [-11.805, -0.029, 16.529], [-4.139, -0.102, 16.497], [-5.148, 1.274, 17.048], [-12.937, 1.255, 16.827], [-12.956, -1.305, 16.977], [-5.353, -1.305, 16.792], [-7.804, -5.174, 16.767], [-7.778, 0.503, 16.736], [-9.967, -3.287, 17.16], [-9.76, 2.58, 16.985], [-10.469, -0.017, 17.632], [-2.799, -0.417, 17.535], [-1.552, 0.82, 17.57], [-9.152, 1.087, 17.582], [-6.371, -0.025, 17.531], [-14.07, 0.05, 17.545], [-20.238, -2.52, 19.631], [-22.973, -2.938, 19.656], [-25.72, -3.28, 19.449], [-16.32, 0.202, 19.715], [-18.986, -0.158, 19.575], [-22.034, -0.538, 19.743], [-24.705, -0.923, 19.567], [-27.587, -1.377, 19.561], [-20.748, 1.75, 19.454], [-23.664, 1.589, 19.676], [-26.396, 1.047, 19.557], [-21.372, -4.908, 19.728], [-22.468, 3.864, 19.642], [-17.681, -2.15, 18.749], [-18.918, -1.65, 21.686], [-21.753, -2.088, 21.76], [-24.491, -2.451, 21.655], [-22.853, -4.472, 21.762], [-17.848, 0.762, 21.672], [-20.567, 0.346, 21.668], [-23.469, -0.048, 21.73], [-26.182, -0.478, 21.652], [-19.523, 2.731, 21.602], [-22.178, 2.336, 21.708], [-25.13, 1.962, 21.696], [-20.009, -4.018, 21.731], [-28.912, -0.866, 21.711], [-16.202, -1.352, 21.762], [-20.252, -2.564, 23.864], [-23.018, -2.965, 23.864], [-25.782, -3.366, 23.864], [-16.381, 0.243, 23.864], [-19.146, -0.158, 23.864], [-21.912, -0.559, 23.864], [-24.676, -0.96, 23.864], [-27.442, -1.361, 23.864], [-20.805, 1.847, 23.864], [-23.57, 1.446, 23.864], [-26.336, 1.045, 23.864], [-21.358, -4.97, 23.864], [-22.464, 3.852, 23.864], [-17.487, -2.163, 23.864], [-18.962, -1.629, 25.992], [-21.727, -2.03, 25.992], [-24.492, -2.431, 25.992], [-22.833, -4.436, 25.992], [-17.856, 0.778, 25.992], [-20.621, 0.376, 25.992], [-23.386, -0.025, 25.992], [-26.151, -0.426, 25.992], [-19.515, 2.783, 25.992], [-22.28, 2.382, 25.992], [-25.045, 1.98, 25.992], [-20.068, -4.035, 25.992], [-28.916, -0.827, 25.992], [-16.197, -1.228, 25.992]]}, "structure_relaxed_by_DFT": {"cell_angstrom": [[-7.742, 5.614, 0.0], [-7.742, -5.614, 0.0], [0.0, 0.0, 31.492]], "elements": ["Si", "Si", "Si", "Si", "N", "N", "N", "N", "N", "N", "N", "N", "N", "N", "Si", "Si", "Si", "Si", "Si", "Si", "Si", "Si", "N", "N", "N", "N", "N", "N", "N", "N", "N", "N", "N", "N", "Si", "Si", "Si", "Si", "Si", "Si", "Si", "Si", "N", "N", "N", "N", "N", "N", "N", "N", "N", "N", "Si", "Si", "Si", "Si", "Si", "Si", "Si", "Si", "N", "N", "N", "N", "N", "N", "N", "N", "N", "N", "Si", "Si", "Si", "Si", "Si", "Si", "Si", "Si", "N", "N", "N", "N", "N", "N", "N", "N", "N", "N", "N", "N", "Si", "Si", "Si", "Si", "Si", "Si", "Si", "Si", "N", "N", "N", "N", "N", "N", "N", "N", "N", "N", "Si", "Si", "Si", "Si", "Ru", "Ru", "Ru", "Ru", "Ru", "Ru", "Ru", "Ru", "Ru", "Ru", "Ru", "Ru", "Ru", "Ru", "Ru", "Ru", "Ru", "Ru", "Ru", "Ru", "Ru", "Ru", "Ru", "Ru", "Ru", "Ru", "Ru", "Ru", "Ru", "Ru", "Ru", "Ru", "Ru", "Ru", "Ru", "Ru", "Ru", "Ru", "Ru", "Ru", "Ru", "Ru", "Ru", "Ru", "Ru", "Ru", "Ru", "Ru", "Ru", "Ru", "Ru", "Ru", "Ru", "Ru", "Ru", "Ru"], "positions_angstrom": [[-10.139, -2.974, 6.534], [-10.139, 2.64, 6.534], [-12.058, -1.124, 6.71], [-4.316, -1.124, 6.71], [-6.486, 2.674, 5.5], [-6.486, -2.94, 5.5], [-13.108, 0.078, 5.989], [-5.366, 0.078, 5.989], [-11.666, -2.646, 5.928], [-3.924, -2.646, 5.928], [-9.051, -4.205, 6.053], [-9.051, 1.409, 6.053], [-9.053, -1.675, 6.152], [-9.053, 3.94, 6.152], [-7.848, -2.92, 6.346], [-7.848, 2.694, 6.346], [-9.157, -0.114, 6.854], [-1.415, -0.114, 6.854], [-13.955, 0.022, 7.577], [-6.213, 0.022, 7.577], [-12.969, 1.82, 6.013], [-5.227, 1.82, 6.013], [-10.782, -0.17, 7.486], [-3.04, -0.17, 7.486], [-13.096, -1.355, 8.086], [-5.354, -1.355, 8.086], [-7.843, -0.031, 8.052], [-0.1, -0.031, 8.052], [-7.652, -2.879, 8.14], [-7.652, 2.735, 8.14], [-5.274, 1.491, 8.033], [-13.016, 1.491, 8.033], [-10.386, -3.182, 8.268], [-10.386, 2.432, 8.268], [-3.626, 1.061, 8.594], [-11.368, 1.061, 8.594], [-6.079, 2.876, 8.725], [-6.079, -2.738, 8.725], [-8.972, -2.937, 9.21], [-8.972, 2.677, 9.21], [-8.079, -0.091, 9.775], [-0.337, -0.091, 9.775], [-8.936, -4.313, 10.279], [-8.936, 1.302, 10.279], [-8.95, -1.525, 10.213], [-8.95, 4.09, 10.213], [-3.872, 0.802, 10.279], [-11.614, 0.802, 10.279], [-6.017, 2.644, 10.432], [-6.017, -2.97, 10.432], [-14.308, -0.189, 10.652], [-6.566, -0.189, 10.652], [-5.442, 1.1, 10.974], [-13.184, 1.1, 10.974], [-2.522, 1.1, 11.358], [-10.264, 1.1, 11.358], [-6.393, 3.907, 11.523], [-6.393, -1.707, 11.523], [-9.337, -1.736, 11.892], [-9.33, 3.884, 11.894], [-10.476, -3.002, 12.205], [-10.476, 2.618, 12.192], [-9.968, -0.213, 12.456], [-2.228, -0.204, 12.444], [-7.761, -2.031, 12.544], [-7.75, 3.574, 12.538], [-5.064, 1.308, 12.659], [-12.799, 1.299, 12.657], [-12.851, -1.505, 12.693], [-5.111, -1.5, 12.674], [-4.192, 2.732, 13.16], [-4.201, -2.88, 13.124], [-12.896, -0.083, 13.672], [-5.181, -0.082, 13.651], [-9.992, -0.081, 14.18], [-2.266, -0.047, 14.158], [-7.537, 3.92, 14.214], [-7.575, -1.707, 14.23], [-14.468, -0.164, 14.365], [-6.749, -0.163, 14.352], [-9.203, -1.496, 14.811], [-9.189, 4.15, 14.711], [-11.581, -0.062, 14.812], [-3.87, -0.048, 14.786], [-3.932, 2.756, 14.902], [-11.68, 2.767, 14.854], [-9.209, -4.246, 14.685], [-9.195, 1.377, 14.635], [-6.752, 2.659, 15.134], [-6.786, -2.986, 15.096], [-7.571, 1.126, 15.138], [-7.581, -4.518, 15.161], [-10.022, -2.903, 15.488], [-10.009, 2.766, 15.315], [-5.261, 2.759, 16.056], [-5.303, -2.865, 15.985], [-11.803, -0.042, 16.533], [-4.143, -0.121, 16.486], [-5.157, 1.254, 17.011], [-12.945, 1.233, 16.849], [-12.952, -1.328, 16.953], [-5.346, -1.334, 16.817], [-7.808, -5.203, 16.723], [-7.789, 0.501, 16.708], [-9.929, -3.27, 17.17], [-9.759, 2.593, 16.996], [-10.468, 0.005, 17.642], [-2.809, -0.39, 17.538], [-1.526, 0.819, 17.57], [-9.131, 1.095, 17.599], [-6.391, -0.028, 17.51], [-14.102, -0.013, 17.512], [-20.294, -2.49, 19.566], [-23.02, -2.913, 19.625], [-25.765, -3.268, 19.444], [-16.342, 0.224, 19.72], [-19.005, -0.122, 19.568], [-22.05, -0.48, 19.735], [-24.736, -0.891, 19.538], [-27.59, -1.346, 19.548], [-20.75, 1.779, 19.456], [-23.688, 1.633, 19.697], [-26.41, 1.066, 19.564], [-21.371, -4.861, 19.67], [-22.467, 3.893, 19.618], [-17.712, -2.147, 18.738], [-18.945, -1.619, 21.643], [-21.771, -2.042, 21.698], [-24.517, -2.422, 21.63], [-22.853, -4.431, 21.711], [-17.859, 0.788, 21.668], [-20.605, 0.376, 21.658], [-23.469, -0.006, 21.703], [-26.205, -0.44, 21.625], [-19.539, 2.764, 21.591], [-22.215, 2.374, 21.693], [-25.149, 2.01, 21.693], [-20.038, -3.987, 21.689], [-28.935, -0.812, 21.661], [-16.22, -1.308, 21.734], [-20.272, -2.533, 23.8], [-23.037, -2.934, 23.8], [-25.802, -3.335, 23.8], [-16.401, 0.274, 23.8], [-19.166, -0.127, 23.8], [-21.931, -0.528, 23.8], [-24.696, -0.929, 23.8], [-27.461, -1.33, 23.8], [-20.825, 1.878, 23.8], [-23.59, 1.477, 23.8], [-26.355, 1.076, 23.8], [-21.378, -4.939, 23.8], [-22.484, 3.883, 23.8], [-17.507, -2.132, 23.8], [-18.981, -1.597, 25.928], [-21.746, -1.998, 25.928], [-24.512, -2.399, 25.928], [-22.852, -4.404, 25.928], [-17.875, 0.809, 25.928], [-20.64, 0.408, 25.928], [-23.406, 0.007, 25.928], [-26.17, -0.394, 25.928], [-19.534, 2.814, 25.928], [-22.3, 2.413, 25.928], [-25.064, 2.012, 25.928], [-20.087, -4.003, 25.928], [-28.936, -0.795, 25.928], [-16.216, -1.196, 25.928]]}, "notes_on_the_results": {"warnings": ["The film lies on a reconstruction that, when bare, is 0.28 J/m² above the other. The work to part assumes that the face has time to rebuild as it's bared, and would be 2.60 J/m² if it hadn't. A film that is laid cold may stay on the lower reconstruction, where it takes 1.67 J/m² to part.", "The face's reconstructions come from short searches, so the film or the bare face may prefer yet another."], "why_null": "work_to_part_by_PET_MAD_J_per_m2 and given_back_as_sides_relax_J_per_m2 weren't calculated for the slabs that give the work to part."}, "run_times": ["search of a film's placings with PET-MAD (168 atoms): 101 s on 16 vCPUs (Intel Xeon).", "r²SCAN+rVV10 relaxation of a slab, 5 runs (56 to 168 atoms): 68 to 818 s each on 16 vCPUs (AMD EPYC).", "r²SCAN+rVV10 single point of a bare slab, 2 runs (112 atoms): 34 to 48 s each on 16 vCPUs (AMD EPYC, Intel Xeon).", "r²SCAN+rVV10 single point of a bare film in the DFT code, 2 runs (56 atoms): 79 to 126 s each on 16 vCPUs (Intel Xeon).", "r²SCAN+rVV10 single point of a joined cell, 2 runs (168 atoms): 215 to 290 s each on 16 vCPUs (Intel Xeon).", "r²SCAN+rVV10 single point of a crystal (28 atoms): 23 s on 16 vCPUs (Intel Xeon).", "HSE06 single point of a crystal (28 atoms): 81 s on 16 vCPUs (Intel Xeon).", "search of a film's placings with PET-MAD (168 atoms): 114 s on 16 vCPUs (AMD EPYC).", "r²SCAN+rVV10 relaxation of a joined cell (168 atoms): 905 s on 16 vCPUs (Intel Xeon).", "r²SCAN+rVV10 relaxation of a bare slab, 2 runs (112 atoms): 166 to 918 s each on 16 vCPUs (Intel Xeon).", "r²SCAN+rVV10 relaxation of a bare film in the DFT code, 2 runs (56 atoms): 146 to 179 s each on 16 vCPUs (AMD EPYC, Intel Xeon)."]}